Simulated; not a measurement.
{"formula": "C34H24N6O10Zn2", "space_group": "P-1", "property": "band gap under pressure", "method": {"name": "r²SCAN+rVV10, from cells of slightly less and more volume with the shape and atoms relaxed, at 0 K", "program": "dft", "known_error": "In our tests of r²SCAN on nine mostly stiff crystals without moments, the gap's dE/d ln V was on average 1.0 eV from the measured one and its dE/dP 7 meV per GPa, though a soft crystal's error per GPa can be many times that."}, "notes": ["Its molecules, chains or layers are only weakly bound to one another, so the modulus, and any slope per GPa, is rough.", "The remaining notes are on the crystal's structure and ground state.", "The gap in r²SCAN+rVV10 is typically 20 to 30% too narrow, by our tests."], "caution": "Some of these results are doubtful; see the notes after them.", "structure": {"cell": {"a": 7.908, "b": 9.066, "c": 11.664, "alpha": 66.4, "beta": 84.01, "gamma": 77.38}, "sites": [["N", "2i", 0.246, 0.4636, 0.0128], ["N", "2i", 0.2411, 0.715, 0.3054], ["N", "2i", 0.2611, 0.2806, 0.6799], ["H", "2i", 0.0336, 0.8025, 0.5349], ["H", "2i", 0.0667, 0.1511, 0.0266], ["H", "2i", 0.1031, 0.7383, 0.4265], ["H", "2i", 0.0728, 0.3437, 0.3038], ["H", "2i", 0.1515, 0.5027, 0.3496], ["H", "2i", 0.1739, 0.1521, 0.8558], ["H", "2i", 0.3353, 0.6007, 0.7983], ["H", "2i", 0.345, 0.4247, 0.5061], ["H", "2i", 0.3347, 0.93, 0.2452], ["H", "2i", 0.3338, 0.7244, 0.971], ["H", "2i", 0.3948, 0.6396, 0.5755], ["H", "2i", 0.3927, 0.9472, 0.0264], ["Zn", "2i", 0.2191, 0.1112, 0.6156], ["C", "2i", 0.0447, 0.8863, 0.7383], ["C", "2i", 0.0621, 0.2324, 0.1753], ["C", "2i", 0.1086, 0.2361, 0.056], ["C", "2i", 0.1098, 0.3449, 0.2119], ["C", "2i", 0.2017, 0.3543, 0.9771], ["C", "2i", 0.2005, 0.4607, 0.1269], ["C", "2i", 0.2077, 0.5973, 0.275], ["C", "2i", 0.2241, 0.2617, 0.799], ["C", "2i", 0.2482, 0.374, 0.8465], ["C", "2i", 0.2413, 0.5925, 0.1564], ["C", "2i", 0.3142, 0.5111, 0.7646], ["C", "2i", 0.3208, 0.4139, 0.6019], ["C", "2i", 0.3086, 0.8364, 0.2174], ["C", "2i", 0.309, 0.7218, 0.0648], ["C", "2i", 0.3487, 0.5318, 0.6412], ["C", "2i", 0.3423, 0.8447, 0.096], ["C", "2i", 0.4718, 0.0731, 0.4371], ["O", "2i", -0.0025, 0.2512, 0.5165], ["O", "2i", 0.0849, 0.8885, 0.6305], ["O", "2i", 0.0921, 0.9822, 0.7777], ["O", "2i", 0.3441, 0.1805, 0.4429], ["O", "2i", 0.4426, 0.9273, 0.6593]], "relaxed_in": "r²SCAN+rVV10", "starting_structure": "a measured one from the Crystallography Open Database"}, "values": {"gap_slope_with_pressure_meV_per_GPa": 21.8, "gap_slope_with_log_volume_eV": -0.31, "least_direct_gap_slope_with_log_volume_eV": -0.17, "hydrostatic_bulk_modulus_GPa": 14.3}, "ground_state": {"method": "r²SCAN+rVV10", "program": "dft", "energy_above_hull_meV_per_atom": 199, "band_gap_eV": 2.74, "magnetic_order": "none"}, "notes_on_the_results": {"notes": ["With 2% less and more volume (steps of 0.02 in ln V), and the shape and atoms relaxed, the pressure changes by +0.31 and −0.26 GPa, which is a bulk modulus of 14.3 GPa. Each 1% of volume changes a by 0.43%, b by 0.36% and c by 0.15%, and the angles too.", "The r²SCAN+rVV10 gap changes by +4 meV when squeezed and by −8 meV when stretched, so dE/d ln V is −0.31 eV and dE/dP is 21.8 meV per GPa. The two sides differ, so that slope is rough.", "The least direct gap changes by +2 meV when squeezed and by −5 meV when stretched, so its dE/d ln V is −0.17 eV and its dE/dP is 11.8 meV per GPa. The two sides differ, so that slope is rough.", "A slope of under 1 eV in the volume is within the method's error, so even its sign is unsure.", "The remaining notes are on the crystal's structure and ground state.", "Its volume ends 6% smaller than in the measured structure from which it began. The calculation leaves out thermal and zero-point expansion."]}, "run_times": {"this_property": ["r²SCAN+rVV10 relaxation in a fixed cell, 11 runs (76 atoms, 60 k-points): from 37 s (1 step) to 3.8 min (9 steps) on 16 vCPUs, summing to 23 min.", "r²SCAN+rVV10 single point with band energies, 3 runs (76 atoms, 18 k-points, bands at 38 k-points): 26 to 36 s each on 16 vCPUs (Intel Xeon), summing to 88 s.", "Together these used 6.4 vCPU-hours."]}}